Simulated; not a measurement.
{"formula": "LiRaPo2", "space_group": "P4/nmm", "property": "optical response and colour of a metal", "method": {"name": "r²SCAN+rVV10", "program": "dft", "known_error": "In our tests on 21 metals, its reflectance near 633 nm missed the measured one by 4 percentage points in the median, but by 19 to 28 in copper, TiN and AuAl₂, and in an earlier test by 38 in VN."}, "notes": ["The spectrum is that of independent particles, without local fields or spin–orbit coupling. The free electrons' damping isn't calculated, but taken as 0.1 eV. The transitions between bands are smeared by 0.1 eV, and their lifetimes, which would smooth peaks and dips, are left out.", "A reflectance is a flat surface's at normal incidence, and the colour is that of its mirror reflection in daylight. They and ε are means over polarisations. The film is free-standing and has that mean ε, and the sunlight is AM1.5G. The sphere is far smaller than the wavelength, and a value for a range is a mean over photon energy. The dip is the lowest clear local minimum from 390 to 750 nm, and its place is only rough.", "The lowest plasmon is taken as the first energy at which ε₁ rises through zero with an ε₂ under 2, or under 5 if that zero is sharp. The strongest peak of energy loss can lie far higher.", "The remaining notes are on the crystal's structure and ground state.", "Nearly all the compounds of Po and Ra from which the hull is built are copies of like elements' compounds, so a missing competing phase is likelier than usual."], "structure": {"origin_choice": 2, "cell": {"a": 4.912, "c": 11.771}, "sites": [["Li", "2a", 0.75, 0.25, 0], ["Ra", "2c", 0.25, 0.25, 0.2706], ["Po", "2b", 0.75, 0.25, 0.5], ["Po", "2c", 0.25, 0.25, 0.865]], "relaxed_in": "r²SCAN+rVV10", "starting_structure": "a guess, made by putting other elements into another crystal's structure, with its cell estimated from like compounds, by learned potentials and a fit to DFT's volumes"}, "values": {"unscreened_plasma_energy_of_free_electrons_eV": 4.17, "least_unscreened_plasma_energy_over_polarisations_eV": 0.08, "polarisation_of_plasmon_and_onset": "across c", "lowest_plasmon_eV": 2.01, "interband_onset_eV": null, "width_of_clear_window_above_plasmon_eV": 0.7, "reflectance_percent": {"450 nm": 20, "550 nm": 11, "633 nm": 28, "650 nm": 37}, "permittivity_at_633_nm": {"ε1": 2.7, "ε2": 0.85}, "dip_in_reflectance": {"wavelength_nm": 570, "reflectance_percent": 10}, "interband_ε2": {"0.5 eV": 1.1, "0.75 eV": 0.34, "1 eV": 0.3, "1.25 eV": 0.48, "1.5 eV": 0.52, "2 eV": 0.62, "3 eV": 2.3, "5 eV": 9.4}, "colour_CIELAB": {"L*": 44, "a*": 20, "b*": -12, "C*": 23}, "sunlight_absorbed_by_an_opaque_piece_percent": 55, "daylight_through_a_10_nm_film_percent": 88, "width_of_hyperbolic_range_eV": 1.59, "absorption_of_a_small_sphere_in_water_um2_per_um3": {"400 to 700 nm": 7.6, "700 to 1350 nm": 25}, "mean_interband_ε2_from_800_to_2500_nm": 0.46}, "ground_state": {"method": "r²SCAN+rVV10", "program": "dft", "energy_above_hull_meV_per_atom": 23, "magnetic_order": "none"}, "notes_on_the_results": {"notes": ["The free electrons' plasma energy is 4.17 eV (5.1 across c and 0.1 along c). The plasmon is given for light polarised across c, where the crystal conducts best. With the transitions between bands, the lowest plasmon lies at 2.01 eV, where that polarisation's ε₁ rises through zero and ε₂, with the free electrons' part, is 0.82. By axis, the lowest plasmons are: 2.01 eV across c and none under 8 eV (a zero at 5.54 eV is too damped) along c.", "Up to 8 eV, the mean ε₂ of the transitions between bands has a local peak of 11 at 4.7 eV. For light polarised across c, the ε₂ of the transitions between bands is already over 1 at 0.3 eV, the lowest energy that is looked at, so no onset is given. But it falls under 1 higher up. Counting only energies below 5 eV, it stays there longest from 0.59 eV, and that stretch ends at 2.71 eV. It stays under 1 from the plasmon up to 2.71 eV, which is a clear window of 0.70 eV.", "At 633 nm, by axis, ε is −0.39 + 0.85i across c and 8.7 + 0.84i along c. Depending on the polarisation, it reflects 30% across c and 25% along c, a contrast of 5 points.", "Between 0.5 and 5 eV, a small sphere of it in water absorbs with its most prominent peak at 1.65 eV, where its cross-section for each volume is 111 μm² per μm³ and ε is −3.4 + 1.1i for the polarisation that absorbs most. The sphere's plasmon needs ε₁ near −3.5 and a small ε₂.", "From 0.3 eV, the lowest energy that is looked at, to 1.89 eV the crystal is hyperbolic: ε₁ is negative for one polarisation and positive for another, and in both larger in size than ε₂. The loss matters least at 1.00 eV, where ε is −20 + 2.9i across c and 8.0 + 0.27i along c. Its upper end is set by the negative ε₁, and just beyond it ε is −0.87 + 0.89i across c."]}, "run_times": {"this_property": ["r²SCAN+rVV10 single point with independent-particle optics (8 atoms, 256 k-points, 86 empty bands, k·p interpolation between the k-points): 36 min on 4 vCPUs (Intel Xeon)."]}}